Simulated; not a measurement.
{"material": "Na(110) on Bi₂O₃(010) (bismite structure)", "family": "metal films on ceramics with which they would react", "design": {"metal": "Na(110)", "substrate": "Bi2O3(010)"}, "interface": "Na(110) on Bi₂O₃(010) (bismite structure)", "metal_structure": "bcc", "model": "A clean film on a clean face, at 0 K. It is strained to a common cell with at least six of its atoms to a layer, and never to a smaller one or a multiple of that, even where the two lattices match, so it usually meets the face at many different sites. The work of adhesion is the work to part them, or twice the metal's surface energy if that is less. The contact angle follows from it by the Young–Dupré equation.", "method": "r²SCAN+rVV10 with PAW at 450 eV, in the DFT code. The learned potential PET-MAD searched for the face's reconstruction and the film's placing, and DFT relaxed the lowest that it found, with the ceramic's lower half held and the film's outer layers rigid. There is no dipole correction. Each material's crystal and surface energy, and an insulator's band edges, were calculated once beforehand, and aren't among this design's timed runs.", "check_against_measurements": {"summary": "This method failed its check. On 45 pairs that would react, changes in the work of adhesion were 1.3 J/m² from those of liquid drops, mostly read at second hand, where 0.45 was allowed and predicting none gives 0.94. Under half of the large changes had the right sign. The drops' works were divided by 0.78, for temperature. A real drop lies on the products of its reaction, while this film lies on the unreacted crystal. The angle was not scored, and the height and any barrier are unchecked.", "properties": {}}, "known_limit": "The work to part is the strained film's, while the metal's surface energy is the unstrained one. The contact angle, the cap on the work of adhesion and any interface energy therefore mix the two, and may be biased where the strain changes the film's area by over 5%, as it does in this cell. The size of that bias wasn't calculated.", "warnings": ["There is no spin–orbit coupling, which weakens the bonds of metallic bismuth, and lowers the conduction edge of a compound of lead or bismuth."], "caution": "Some of these results are doubtful; see the notes after them.", "work_of_adhesion_J_per_m2": 0.53, "work_to_part_J_per_m2": 1.34, "work_to_part_before_sides_relax_J_per_m2": 3.68, "work_to_part_by_PET_MAD_J_per_m2": 0.67, "given_back_as_sides_relax_J_per_m2": {"film": 0.29, "ceramic": 2.04}, "contact_angle_degrees": 0, "metal_surface_energy_J_per_m2": 0.26, "ceramic_surface_energy_mean_of_both_faces_J_per_m2": 0.48, "first_layer_above_highest_ceramic_atom_angstrom": -1.63, "first_layer_to_nearest_ceramic_atom": {"Na–O": {"least_angstrom": 2.18, "mean_angstrom": 2.46, "film_atoms": 9, "film_atoms_near_the_least": 8, "near_means_within_angstrom": 0.35}, "Na–Bi": {"least_angstrom": 3.04, "mean_angstrom": 3.23, "film_atoms": 9, "film_atoms_near_the_least": 9, "near_means_within_angstrom": 0.35}}, "in_the_top_angstrom_of_a_cell_of_the_bare_face": "1 O and 1 Bi", "area_angstrom2": 120.7, "film_principal_strains": [0.0674, 0.0032], "angle_as_laid_between_film_shortest_in_plane_bond_and_face_shortest_repeat_degrees": 12.0, "k_mesh": [4, 2, 1], "electron_barrier_with_HSE06_edges_eV": 1.09, "ceramic_HSE06_gap_on_its_mesh_eV": 3.32, "barrier_range_over_the_middle_atoms_eV": 0.29, "barrier_definition": "The bulk's HSE06 conduction edge, lined up on the electrostatic potential at the slab's middle atoms, less the slab's r²SCAN+rVV10 Fermi level. The range is the span of those atoms' line-ups. That span is between single sites of a thin, relaxed slab, and isn't the mean's error. In 173 test designs the innermost atoms alone moved the mean by at most about 0.25 eV.", "bulk_HSE06_and_r2SCAN_edges_seconds_on_16_CPUs": 382, "crystals": ["Bi₂O₃ is indexed in P21/c, with a = 5.855 Å, b = 8.078 Å, c = 7.450 Å, β = 112.7°, as DFT relaxed it. It started from the Crystallography Open Database's entry 1526458, which PET-MAD relaxed first."], "structure_relaxed_by_PET_MAD": {"cell_angstrom": [[-7.45, 0.0, 0.0], [-0.672, -16.205, 0.0], [0.0, 0.0, 37.094]], "elements": ["O", "O", "O", "Bi", "Bi", "Bi", "O", "O", "O", "Bi", "Bi", "Bi", "O", "O", "O", "O", "O", "O", "Bi", "Bi", "Bi", "O", "O", "O", "Bi", "Bi", "Bi", "O", "O", "O", "O", "O", "O", "Bi", "Bi", "Bi", "O", "O", "O", "Bi", "Bi", "Bi", "O", "O", "O", "O", "O", "O", "Bi", "Bi", "Bi", "O", "O", "O", "Bi", "Bi", "Bi", "O", "O", "O", "O", "O", "O", "Bi", "Bi", "Bi", "O", "O", "O", "Bi", "Bi", "Bi", "O", "O", "O", "O", "O", "O", "Bi", "Bi", "Bi", "O", "O", "O", "Bi", "Bi", "Bi", "O", "O", "O", "O", "O", "O", "Bi", "Bi", "Bi", "O", "O", "O", "Bi", "Bi", "Bi", "O", "O", "O", "O", "O", "O", "Bi", "Bi", "Bi", "O", "O", "O", "Bi", "Bi", "Bi", "O", "O", "O", "Na", "Na", "Na", "Na", "Na", "Na", "Na", "Na", "Na", "Na", "Na", "Na", "Na", "Na", "Na", "Na", "Na", "Na", "Na", "Na", "Na", "Na", "Na", "Na", "Na", "Na", "Na", "Na", "Na", "Na", "Na", "Na", "Na", "Na", "Na", "Na"], "positions_angstrom": [[-6.143, -6.751, 5.5], [-0.952, -1.35, 5.5], [-3.883, -12.153, 5.5], [-0.309, -5.429, 5.571], [-2.568, -0.028, 5.571], [-5.5, -10.831, 5.571], [-4.439, -9.305, 6.56], [-6.699, -3.904, 6.56], [-2.18, -14.707, 6.56], [-2.222, -8.331, 6.684], [-4.482, -2.929, 6.684], [-7.413, -13.732, 6.684], [-7.246, -9.437, 6.834], [-2.055, -4.035, 6.834], [-4.987, -14.838, 6.834], [-0.876, -6.538, 7.316], [-3.136, -1.137, 7.316], [-6.067, -11.94, 7.316], [-5.754, -7.738, 7.325], [-0.563, -2.336, 7.325], [-3.495, -13.139, 7.325], [-3.58, -6.848, 7.411], [-5.839, -1.447, 7.411], [-1.32, -12.25, 7.411], [-7.669, -10.649, 8.508], [-2.478, -5.247, 8.508], [-5.41, -16.05, 8.508], [-2.046, -9.269, 8.543], [-4.305, -3.868, 8.543], [-7.237, -14.671, 8.543], [-5.731, -9.353, 9.518], [-0.54, -3.952, 9.518], [-3.471, -14.755, 9.518], [-4.014, -10.694, 9.622], [-6.274, -5.293, 9.622], [-1.755, -16.096, 9.622], [-7.391, -6.836, 10.712], [-2.2, -1.435, 10.712], [-5.132, -12.238, 10.712], [-2.124, -7.865, 10.757], [-4.384, -2.463, 10.757], [-7.315, -13.267, 10.757], [-4.593, -6.67, 10.879], [-6.852, -1.268, 10.879], [-2.334, -12.071, 10.879], [-3.527, -9.563, 11.366], [-5.786, -4.162, 11.366], [-1.267, -14.965, 11.366], [-6.046, -8.346, 11.454], [-0.855, -2.944, 11.454], [-3.786, -13.748, 11.454], [-0.764, -9.376, 11.466], [-3.024, -3.975, 11.466], [-5.955, -14.778, 11.466], [-4.128, -5.523, 12.61], [-6.388, -0.121, 12.61], [-1.869, -10.924, 12.61], [-2.39, -6.896, 12.72], [-4.65, -1.495, 12.72], [-7.581, -12.298, 12.72], [-6.175, -6.852, 13.653], [-0.976, -1.454, 13.636], [-3.899, -12.248, 13.652], [-0.454, -5.518, 13.694], [-2.706, -0.11, 13.67], [-5.634, -10.916, 13.704], [-4.539, -9.345, 14.877], [-6.824, -3.936, 14.873], [-2.268, -14.742, 14.841], [-2.378, -8.328, 14.859], [-4.669, -2.937, 14.852], [-7.571, -13.738, 14.864], [-7.346, -9.504, 15.014], [-2.186, -4.084, 14.999], [-5.068, -14.908, 14.971], [-0.977, -6.614, 15.47], [-3.221, -1.231, 15.442], [-6.148, -12.028, 15.476], [-5.903, -7.834, 15.572], [-0.746, -2.425, 15.561], [-3.617, -13.235, 15.574], [-3.739, -6.815, 15.627], [-5.983, -1.406, 15.654], [-1.464, -12.217, 15.64], [-7.749, -10.722, 16.707], [-2.616, -5.287, 16.691], [-5.472, -16.111, 16.654], [-2.093, -9.322, 16.885], [-4.416, -3.944, 16.869], [-7.274, -14.768, 16.874], [-5.681, -9.239, 17.813], [-0.608, -3.81, 17.817], [-3.333, -14.601, 17.816], [-3.893, -10.568, 17.81], [-6.273, -5.184, 17.807], [-1.637, -16.022, 17.818], [-7.384, -6.674, 19.193], [-2.182, -1.303, 19.187], [-4.875, -12.21, 19.094], [-2.08, -7.803, 19.002], [-4.387, -2.376, 19.024], [-6.947, -13.236, 19.123], [-4.588, -6.53, 18.995], [-6.805, -1.206, 19.072], [-2.001, -11.976, 19.03], [-3.463, -9.526, 19.655], [-5.8, -4.058, 19.566], [-1.161, -14.907, 19.604], [-6.006, -8.25, 19.672], [-0.83, -2.888, 19.706], [-3.292, -13.597, 19.705], [-0.654, -9.286, 19.693], [-3.021, -3.907, 19.837], [-5.877, -14.713, 20.345], [-4.148, -5.444, 20.784], [-6.473, -0.151, 20.927], [-1.566, -10.855, 20.918], [-2.461, -6.822, 20.943], [-4.729, -1.488, 20.999], [-7.208, -12.029, 20.948], [-10.115, -13.063, 23.246], [-7.014, -9.305, 23.371], [-10.554, -8.245, 22.603], [-6.409, -13.477, 22.52], [-5.084, -10.991, 21.016], [-8.937, -18.705, 23.298], [-11.035, -16.402, 21.144], [-8.584, -22.112, 21.403], [-12.73, -18.987, 22.835], [-12.07, -10.511, 25.538], [-9.082, -8.473, 25.946], [-5.662, -6.653, 25.361], [-11.919, -14.118, 25.85], [-8.131, -12.088, 25.916], [-11.116, -17.516, 25.774], [-7.77, -15.784, 25.504], [-10.414, -21.172, 25.507], [-6.943, -19.407, 25.998], [-10.381, -11.309, 28.617], [-6.995, -9.508, 28.617], [-11.06, -7.708, 28.617], [-9.703, -14.91, 28.617], [-6.317, -13.109, 28.617], [-9.024, -18.511, 28.617], [-13.089, -16.71, 28.617], [-8.346, -22.112, 28.617], [-12.41, -20.311, 28.617], [-12.413, -10.408, 31.594], [-9.028, -8.608, 31.594], [-5.642, -6.807, 31.594], [-11.735, -14.01, 31.594], [-8.349, -12.209, 31.594], [-11.056, -17.611, 31.594], [-7.671, -15.81, 31.594], [-10.378, -21.212, 31.594], [-6.992, -19.411, 31.594]]}, "structure_relaxed_by_DFT": {"cell_angstrom": [[-7.45, 0.0, 0.0], [-0.672, -16.205, 0.0], [0.0, 0.0, 37.094]], "elements": ["O", "O", "O", "Bi", "Bi", "Bi", "O", "O", "O", "Bi", "Bi", "Bi", "O", "O", "O", "O", "O", "O", "Bi", "Bi", "Bi", "O", "O", "O", "Bi", "Bi", "Bi", "O", "O", "O", "O", "O", "O", "Bi", "Bi", "Bi", "O", "O", "O", "Bi", "Bi", "Bi", "O", "O", "O", "O", "O", "O", "Bi", "Bi", "Bi", "O", "O", "O", "Bi", "Bi", "Bi", "O", "O", "O", "O", "O", "O", "Bi", "Bi", "Bi", "O", "O", "O", "Bi", "Bi", "Bi", "O", "O", "O", "O", "O", "O", "Bi", "Bi", "Bi", "O", "O", "O", "Bi", "Bi", "Bi", "O", "O", "O", "O", "O", "O", "Bi", "Bi", "Bi", "O", "O", "O", "Bi", "Bi", "Bi", "O", "O", "O", "O", "O", "O", "Bi", "Bi", "Bi", "O", "O", "O", "Bi", "Bi", "Bi", "O", "O", "O", "Na", "Na", "Na", "Na", "Na", "Na", "Na", "Na", "Na", "Na", "Na", "Na", "Na", "Na", "Na", "Na", "Na", "Na", "Na", "Na", "Na", "Na", "Na", "Na", "Na", "Na", "Na", "Na", "Na", "Na", "Na", "Na", "Na", "Na", "Na", "Na"], "positions_angstrom": [[-6.143, -6.751, 5.5], [-0.952, -1.35, 5.5], [-3.883, -12.153, 5.5], [-0.309, -5.429, 5.571], [-2.568, -0.028, 5.571], [-5.5, -10.831, 5.571], [-4.439, -9.305, 6.56], [-6.699, -3.904, 6.56], [-2.18, -14.707, 6.56], [-2.222, -8.331, 6.684], [-4.482, -2.929, 6.684], [-7.413, -13.732, 6.684], [-7.246, -9.437, 6.834], [-2.055, -4.035, 6.834], [-4.987, -14.838, 6.834], [-0.876, -6.538, 7.316], [-3.136, -1.137, 7.316], [-6.067, -11.94, 7.316], [-5.754, -7.738, 7.325], [-0.563, -2.336, 7.325], [-3.495, -13.139, 7.325], [-3.58, -6.848, 7.411], [-5.839, -1.447, 7.411], [-1.32, -12.25, 7.411], [-7.669, -10.649, 8.508], [-2.478, -5.247, 8.508], [-5.41, -16.05, 8.508], [-2.046, -9.269, 8.543], [-4.305, -3.868, 8.543], [-7.237, -14.671, 8.543], [-5.731, -9.353, 9.518], [-0.54, -3.952, 9.518], [-3.471, -14.755, 9.518], [-4.014, -10.694, 9.622], [-6.274, -5.293, 9.622], [-1.755, -16.096, 9.622], [-7.391, -6.836, 10.712], [-2.2, -1.435, 10.712], [-5.132, -12.238, 10.712], [-2.124, -7.865, 10.757], [-4.384, -2.463, 10.757], [-7.315, -13.267, 10.757], [-4.593, -6.67, 10.879], [-6.852, -1.268, 10.879], [-2.334, -12.071, 10.879], [-3.527, -9.563, 11.366], [-5.786, -4.162, 11.366], [-1.267, -14.965, 11.366], [-6.046, -8.346, 11.454], [-0.855, -2.944, 11.454], [-3.786, -13.748, 11.454], [-0.764, -9.376, 11.466], [-3.024, -3.975, 11.466], [-5.955, -14.778, 11.466], [-4.128, -5.523, 12.61], [-6.388, -0.121, 12.61], [-1.869, -10.924, 12.61], [-2.39, -6.896, 12.72], [-4.65, -1.495, 12.72], [-7.581, -12.298, 12.72], [-6.14, -6.878, 13.564], [-0.899, -1.47, 13.53], [-3.829, -12.268, 13.548], [-0.4, -5.496, 13.688], [-2.633, -0.081, 13.639], [-5.587, -10.918, 13.701], [-4.464, -9.358, 14.817], [-6.749, -3.93, 14.797], [-2.171, -14.754, 14.744], [-2.297, -8.303, 14.838], [-4.576, -2.909, 14.783], [-7.435, -13.753, 14.795], [-7.244, -9.578, 14.976], [-2.085, -4.103, 14.94], [-4.916, -14.946, 14.889], [-0.857, -6.625, 15.439], [-3.094, -1.258, 15.363], [-6.026, -12.091, 15.412], [-5.881, -7.89, 15.532], [-0.666, -2.412, 15.518], [-3.472, -13.231, 15.522], [-3.645, -6.806, 15.574], [-5.868, -1.389, 15.561], [-1.357, -12.217, 15.436], [-7.762, -10.787, 16.73], [-2.588, -5.234, 16.681], [-5.368, -16.082, 16.614], [-1.953, -9.3, 16.82], [-4.338, -3.886, 16.782], [-7.124, -14.779, 16.749], [-6.108, -9.076, 17.779], [-0.609, -3.796, 17.605], [-3.29, -14.582, 17.662], [-3.881, -10.486, 17.716], [-6.29, -5.198, 17.629], [-1.506, -16.055, 17.89], [-7.359, -6.459, 19.124], [-2.113, -1.325, 19.029], [-4.904, -11.99, 18.983], [-2.091, -7.757, 18.903], [-4.434, -2.365, 18.9], [-6.745, -13.41, 19.151], [-4.616, -6.459, 18.797], [-6.767, -1.297, 18.949], [-2.219, -11.755, 18.346], [-3.551, -9.327, 19.474], [-5.851, -3.994, 19.343], [-1.145, -14.944, 19.668], [-6.131, -8.155, 19.604], [-0.725, -2.886, 19.562], [-3.27, -13.4, 19.402], [-0.756, -8.866, 20.111], [-3.066, -3.924, 19.68], [-5.199, -14.591, 19.965], [-4.228, -5.395, 20.578], [-6.518, -0.547, 21.324], [-3.118, -11.588, 23.276], [-2.6, -6.749, 20.792], [-4.66, -1.669, 20.944], [-7.106, -12.488, 20.988], [-8.69, -13.824, 21.876], [-8.748, -10.998, 20.352], [-10.13, -8.814, 21.69], [-5.577, -13.815, 22.117], [-5.338, -11.0, 21.006], [-8.959, -18.865, 23.036], [-11.208, -16.292, 20.692], [-8.722, -22.163, 21.28], [-12.6, -19.013, 22.792], [-12.614, -10.337, 25.188], [-9.187, -9.133, 25.119], [-5.909, -6.774, 24.926], [-11.492, -13.87, 25.25], [-8.218, -12.501, 25.197], [-10.946, -17.426, 25.442], [-7.288, -16.08, 24.913], [-10.407, -21.417, 25.148], [-6.906, -19.577, 25.619], [-10.278, -11.317, 28.182], [-6.892, -9.517, 28.182], [-10.957, -7.716, 28.182], [-9.6, -14.918, 28.182], [-6.214, -13.118, 28.182], [-8.922, -18.519, 28.182], [-12.986, -16.719, 28.182], [-8.243, -22.12, 28.182], [-12.308, -20.32, 28.182], [-12.311, -10.417, 31.159], [-8.925, -8.616, 31.159], [-5.539, -6.816, 31.159], [-11.632, -14.018, 31.159], [-8.246, -12.217, 31.159], [-10.954, -17.619, 31.159], [-7.568, -15.818, 31.159], [-10.275, -21.22, 31.159], [-6.889, -19.42, 31.159]]}, "work_of_adhesion_is_capped": "The calculated work to part is larger than the metal's own work of cohesion, so the work of adhesion is the latter. The work to part is the interface's, and a margin of under about 0.1 J/m² doesn't settle which would break first.", "notes_on_the_results": {"warnings": ["This interface has reacted: the film has pulled 1 Bi out of place, breaking each one's shortest bond to the ceramic. So these works are not those of an intact interface.", "The first layer's atoms have moved sideways against one another by 2.1 Å in rms, so that layer has turned or rearranged under the rest of the film, and the results are for that structure. In PET-MAD this placing takes 0.67 J/m² to part, against a median of 0.62 for all 16.", "The first layer has been pulled out of shape. For 2 of its 9 Na, the nearest atom of the film's other layers is 4.89 to 5.10 Å away, against 3.71 Å as it was laid. Parting the film just behind that layer wasn't calculated.", "The ceramic's top, from which the height is taken, is at its highest Bi, and 2.51 Å above the bare face's. Of the atoms in its outer 1 Å, 2 of 3 Bi have risen by 0.63 to 2.58 Å, 4 of 5 O have risen by 0.18 to 0.40 Å and 1 of 3 Bi has sunk by 0.12 Å. The rest have kept their heights within 0.1 Å.", "In every placing that PET-MAD tried, some atom left its layer, so this interface is not abrupt.", "By PET-MAD's energies of known phases, these two would react, by 0.60 eV an atom. This is their contact before any new phase has grown."]}, "run_times": ["search of a film's placings with PET-MAD (156 atoms): 154 s on 16 vCPUs (AMD EPYC).", "r²SCAN+rVV10 relaxation of a slab, 9 runs (36 to 156 atoms): 36 to 4,975 s each on 16 vCPUs (Intel Xeon).", "r²SCAN+rVV10 levels of a slab (156 atoms): 161 s on 16 vCPUs (Intel Xeon)."]}